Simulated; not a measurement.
{"formula": "AgCO2", "space_group": "P2_1/c", "property": "Raman spectrum", "method": {"name": "harmonic modes at Γ, from force constants, Born charges and Raman tensors by perturbation theory in r²SCAN, with Placzek's formula for a powder's areas at 532 nm and 300 K, off resonance", "program": "The DFT code, with our own scripts for the modes, their symmetries and their areas", "known_error": "In our tests on 40 insulators, half of 110 measured Raman lines were met within 1.4%, and nine in ten within 7%; the line of largest area was the one that is measured strongest in 8 of 10 crystals (whose spectra we took from memory), and no efficiency was set against a measured one."}, "notes": ["Strongest means of largest area. Widths aren't calculated, and a narrow line may stand taller.", "Only a few kinds of bond are examined in naming a mode's motion, so it may also stretch others.", "The remaining notes are on the crystal's structure and ground state.", "r²SCAN puts Cu's and Ag's filled d levels too high, so such a compound's gap is typically 0.8 to 1.5 eV too narrow, and can close."], "caution": "Some of these results are doubtful; see the notes after them.", "structure": {"cell": {"a": 3.348, "b": 6.308, "c": 9.456, "beta": 103.18}, "sites": [["Ag", "4e", 0.1341, 0.0047, 0.1529], ["C", "4e", 0.4024, 0.6114, 0.0027], ["O", "4e", 0.1561, 0.6724, 0.8891], ["O", "4e", 0.497, 0.2119, 0.3801]], "relaxed_in": "r²SCAN", "starting_structure": "a measured one from the Crystallography Open Database"}, "values": {"lines_allowed_by_symmetry": 24, "strongest_line_cm-1": 1408, "strongest_line_percent_of_area": 16, "strongest_line_efficiency_1e-9_per_cm_per_sr": 150, "total_efficiency_1e-9_per_cm_per_sr": 910, "lines": [{"frequency_cm-1": 38, "symmetry": "Bg", "area_percent_of_strongest": null, "kinetic_energy_and_motion": "Ag 98%"}, {"frequency_cm-1": 41, "symmetry": "Ag", "area_percent_of_strongest": null, "kinetic_energy_and_motion": "Ag 99%"}, {"frequency_cm-1": 87, "symmetry": "Ag", "area_percent_of_strongest": 2, "kinetic_energy_and_motion": "Ag 77%, O 22%"}, {"frequency_cm-1": 103, "symmetry": "Bg", "area_percent_of_strongest": 76, "kinetic_energy_and_motion": "O 79%, Ag 21%; turns C₂O₄ groups"}, {"frequency_cm-1": 115, "symmetry": "Ag", "area_percent_of_strongest": 36, "kinetic_energy_and_motion": "Ag 56%, O 44%"}, {"frequency_cm-1": 120, "symmetry": "Bg", "area_percent_of_strongest": 16, "kinetic_energy_and_motion": "Ag 83%, O 17%"}, {"frequency_cm-1": 127, "symmetry": "Ag", "area_percent_of_strongest": 79, "kinetic_energy_and_motion": "O 54%, Ag 45%; turns C₂O₄ groups"}, {"frequency_cm-1": 141, "symmetry": "Bg", "area_percent_of_strongest": 39, "kinetic_energy_and_motion": "Ag 69%, O 29%"}, {"frequency_cm-1": 150, "symmetry": "Ag", "area_percent_of_strongest": 65, "kinetic_energy_and_motion": "O 90%; turns C₂O₄ groups"}, {"frequency_cm-1": 171, "symmetry": "Bg", "area_percent_of_strongest": 10, "kinetic_energy_and_motion": "O 77%; turns C₂O₄ groups"}, {"frequency_cm-1": 194, "symmetry": "Bg", "area_percent_of_strongest": 14, "kinetic_energy_and_motion": "O 77%; turns C₂O₄ groups"}, {"frequency_cm-1": 211, "symmetry": "Ag", "area_percent_of_strongest": 9, "kinetic_energy_and_motion": "O 70%, Ag 22%; turns C₂O₄ groups"}, {"frequency_cm-1": 518, "symmetry": "Ag", "area_percent_of_strongest": 13, "kinetic_energy_and_motion": "O 91%; bends C₂O₄ groups"}, {"frequency_cm-1": 530, "symmetry": "Bg", "area_percent_of_strongest": "<1", "kinetic_energy_and_motion": "O 91%; bends C₂O₄ groups"}, {"frequency_cm-1": 599, "symmetry": "Ag", "area_percent_of_strongest": "<1", "kinetic_energy_and_motion": "O 84%; bends C₂O₄ groups"}, {"frequency_cm-1": 607, "symmetry": "Bg", "area_percent_of_strongest": 1, "kinetic_energy_and_motion": "O 83%, C 16%; bends C₂O₄ groups"}, {"frequency_cm-1": 838, "symmetry": "Bg", "area_percent_of_strongest": 9, "kinetic_energy_and_motion": "C 89%; bends C₂O₄ groups"}, {"frequency_cm-1": 838, "symmetry": "Ag", "area_percent_of_strongest": 11, "kinetic_energy_and_motion": "C 89%; bends C₂O₄ groups"}, {"frequency_cm-1": 901, "symmetry": "Bg", "area_percent_of_strongest": 9, "kinetic_energy_and_motion": "O 72%, C 28%; stretches C–C"}, {"frequency_cm-1": 905, "symmetry": "Ag", "area_percent_of_strongest": 79, "kinetic_energy_and_motion": "O 71%, C 29%; stretches C–C"}, {"frequency_cm-1": 1407, "symmetry": "Bg", "area_percent_of_strongest": 35, "kinetic_energy_and_motion": "C 63%, O 37%; stretches C–O symmetrically"}, {"frequency_cm-1": 1408, "symmetry": "Ag", "area_percent_of_strongest": 100, "kinetic_energy_and_motion": "C 62%, O 38%; stretches C–O symmetrically"}, {"frequency_cm-1": 1578, "symmetry": "Ag", "area_percent_of_strongest": 3, "kinetic_energy_and_motion": "C 76%, O 24%; stretches C–O antisymmetrically"}, {"frequency_cm-1": 1606, "symmetry": "Bg", "area_percent_of_strongest": 2, "kinetic_energy_and_motion": "C 74%, O 26%; stretches C–O antisymmetrically"}], "optical_modes_by_where_symmetry_allows_them": {"Raman": "12Ag + 12Bg", "infrared": "11Au + 10Bu"}, "mean_electronic_permittivity": 3.81}, "ground_state": {"method": "r²SCAN", "program": "dft", "energy_above_hull_meV_per_atom": 186, "magnetic_order": "none"}, "notes_on_the_results": {"notes": ["Its lines under 50 cm⁻¹ aren't counted among the strongest, in the shares or in the efficiencies. They lie close to the laser's own line, and their areas go nearly as the inverse square of an unsure frequency. As calculated, and in percent of the strongest line above 50 cm⁻¹, those areas are 11 at 38 and 25 at 41 cm⁻¹.", "The line at 905 cm⁻¹ is 79% as strong as the strongest, so the calculation's error could make them change places.", "A spectrum might not resolve the strongest and the line at 1406.7 cm⁻¹. As one line, they would have an efficiency of 200 × 10⁻⁹ per cm and steradian, but only vibrations that symmetry makes equal count as one line here.", "In the vibration at 1408 cm⁻¹, with the largest move of an atom taken as 0.1 Å, the first-order changes of length include +0.09 to +0.10 Å for C–O (1.25 to 1.26 Å long), −0.20 Å for C–C (1.56 Å long) and −0.04 to −0.01 Å for Ag–O (2.25 to 2.57 Å long, and changing most at 2.25).", "For the three strongest lines above 50 cm⁻¹, the sites with at least 15% of the kinetic energy are: C (62%), O1 (21%) and O2 (17%) in the Ag line at 1408 cm⁻¹; O1 (36%), O2 (35%) and C (29%) in the Ag line at 905 cm⁻¹; O2 (48%) and Ag (45%) in the Ag line at 127 cm⁻¹. An element's sites are numbered in the structure's order.", "With a least direct gap of only 2.78 eV in r²SCAN, the Raman strengths are rough, and in our test a gap of 1.2 eV gave ZnO the wrong strongest line. They grow fast as a gap narrows, so any error in the gap shows in them, and a laser of 2.33 eV that is near the real gap, or above it, gives other strengths, by resonance.", "In its harmonic spectrum, by frozen waves, a mode at Γ or on the zone's boundary is too soft, beside the calculation's noise, to be sure of its frequency or that it's real."]}, "run_times": {"this_property": ["r²SCAN DFPT Γ-point phonons, permittivity and Born charges with their ground state (16 atoms, 72 k-points, further k-points of its own for the field's response): 41 s on 16 vCPUs (AMD EPYC).", "r²SCAN DFPT Raman tensors and χ⁽²⁾ with their ground state (16 atoms, 84 k-points, further k-points of its own for the field's response): 57 s on 16 vCPUs (AMD EPYC).", "Together these used 26 vCPU-minutes."]}}